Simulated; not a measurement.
{"formula": "PbS3", "space_group": "P2_1/m", "property": "spin–orbit splittings at the band edges", "method": {"name": "r²SCAN with spin–orbit coupling", "program": "dft", "known_error": "In our tests on 11 semiconductors with no atom heavier than tellurium, r²SCAN's split-off energies were typically 5% under the measured ones (in Carrier and Wei, arXiv:cond-mat/0403409), while its gaps are usually too narrow, and its spin splittings have had only one test against measurement (Sakano et al., arXiv:1205.3005)."}, "notes": ["The bands, and so the gap, were made self-consistent with spin–orbit coupling, with no atom moved.", "The crystal has an inversion, which with time reversal keeps every level twofold, so no band's spins are split.", "Coordinates of k are in the reciprocal axes of the conventional cell.", "The remaining notes are on the crystal's structure and ground state.", "The ground state's two gaps alone don't show whether spin–orbit coupling has inverted the bands.", "Without spin–orbit coupling, the gap in r²SCAN+rVV10 of a compound of Pb, Bi or Po can be far wider than the real one, as it is in PbTe and Bi₂Te₃."], "caution": "Some of these results are doubtful; see the notes after them.", "structure": {"cell": {"a": 5.619, "b": 4.015, "c": 9.341, "beta": 105.21}, "sites": [["Pb", "2e", 0.1986, 0.25, 0.3607], ["S", "2e", 0.3483, 0.25, 0.861], ["S", "2e", 0.6947, 0.25, 0.9429], ["S", "2e", 0.7241, 0.25, 0.4414]], "relaxed_in": "r²SCAN+rVV10", "starting_structure": "a calculated one from the Alexandria database"}, "values": {"r²SCAN_gap_without_the_coupling_eV": 0.37, "r²SCAN_gap_with_the_coupling_eV": 0.37, "valence_top_at": "Γ", "conduction_bottom_at": "near k = (0.21, 0, 0.04)", "valence_spin_splitting_meV": 0, "valence_spin_splitting_coefficient_α_eV_Å": 0, "conduction_spin_splitting_meV": 0, "conduction_spin_splitting_coefficient_α_eV_Å": 0}, "ground_state": {"method": "r²SCAN+rVV10", "program": "dft", "energy_above_hull_meV_per_atom": 84, "magnetic_order": "none"}, "notes_on_the_results": {"notes": ["In so narrow a gap the coupling may have inverted the bands, which this calculation doesn't check.", "Without the coupling, neither edge is a threefold level that lies clear of the other bands, so no split-off energy is given."]}, "run_times": {"this_property": ["r²SCAN single point, 2 runs (8 atoms): 5 s (48 k-points) and 7 s (180 k-points) on 4 vCPUs (AMD EPYC).", "r²SCAN single point with band energies (8 atoms, 120 k-points, bands at 200 k-points): 7 s on 16 vCPUs (AMD EPYC).", "r²SCAN single point with band energies, 2 runs (8 atoms, 120 k-points): 8 s (bands at 27 k-points) and 8 s (bands at 22 k-points) on 4 vCPUs (AMD EPYC).", "r²SCAN+SOC single point with band energies (8 atoms, 80 k-points, with a search for the band edges over many further k-points): 8 s on 16 vCPUs (AMD EPYC).", "Together these used 5.9 vCPU-minutes."]}}